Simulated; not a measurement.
{"molecule": "ZrF4(NH3)", "what": "The cross section and rate for the ionisation of amminetetrafluorozirconium by electrons, with its polarisability, in the gas", "formula": "H3F4NZr", "ligands": {"NH3": "ammine"}, "about": "Each species is calculated as one molecule in vacuum, in its lowest form found. Molecules are chosen to fill series, and some have never been made.", "series": ["The ions of MF4(NH3), in the gas", "The ions of Zr(NH3)X4, in the gas", "The ions of ZrF4L (L neutral), in the gas"], "method": {"structure": "The lowest form found of the neutral, a singlet, from starts that the learned potential OrbMol-v2 proposed. It was relaxed in ωB97X-D3(BJ), in PySCF.", "cross_section": "The binary-encounter-Bethe (BEB) model of Kim and Rudd (Phys. Rev. A 50, 3954), a formula with no fitted constant, on the binding and kinetic energies of Hartree–Fock orbitals from PySCF 2.15.1. Those are in def2-TZVP. The level with the largest share (93%) of the orbital that ωB97X-D3(BJ)'s ion lacks is moved to ωB97M-V's vertical ionisation energy, as is any that lies above that, and the others keep Hartree–Fock's energies, which are often too deep. The rates depend strongly on those levels, so they're rougher than the peak. It's the total over all the ions that a collision gives, but leaves out excitation followed by autoionisation. Orbitals of like energies are listed together. Atoms beyond Ne have that basis uncontracted, and SBKJC core potentials, after Huo and Kim (Chem. Phys. Lett. 319, 576). Ionisation from those cores is left out.", "on_G₀W₀'s_levels": "The same sum, on ωB97X-D3(BJ)'s orbitals in that basis, with their binding energies from PySCF's G₀W₀ (density-fitted, by analytic continuation), and with no level moved. Each estimates a band of the photoelectron spectrum, without spin–orbit coupling, though beyond about 20 eV a real band often breaks up into satellites. Levels that DFT puts deeper than 40 eV only keep DFT's energies, and are marked so. A level's make-up is Löwdin's, in the free atoms' orbitals.", "dipole_and_polarisability": "ωB97M-V without its VV10 term, in PySCF, with all electrons in x2c-TZVPPall and diffuse functions. The polarisability is the electronic part alone, from the dipole in small static fields."}, "checks_against_measurements": ["On 1 measured peak cross section of a transition metal's compound, BEB on Hartree–Fock's levels is off by 0.30 Å² (2.0%), but that is too few to judge. BEB on G₀W₀'s levels is off by 9.7%.", "The rates, and the cross sections away from the peak, aren't checked.", "On 23 measured first photoelectron bands of transition metals' compounds (mostly closed shells), G₀W₀ is off by a mean of 0.25 eV (2.6%) and at most 0.7 eV, which passes the limit of 5% that was set beforehand. Their deeper levels aren't checked.", "On 16 measured polarisabilities (of hydrides, halides, three metallocenes and OsO4), ωB97M-V is off by a mean of 0.31 Å³ (3.6%), which passes the limit of 6% that was set beforehand, as do its trends. It had no case like this one, so this counts as unchecked."], "vertical_ionisation_energy_eV": {"ωB97M-V": 12.95, "PBE0-D3(BJ)": 12.52, "r²SCAN-D4": 12.02, "B2GP-PLYP-D3(BJ)": 13.04, "CCSD(T)": 13.16}, "Hartree–Fock_orbitals_[binding_eV,kinetic_eV,electrons]": [[14.7, 52.0, 2, "moved to the ionisation energy"], [16.6, 83.6, 8], [16.8, 82.4, 4], [17.5, 75.8, 6], [18.0, 78.0, 6], [19.6, 37.5, 4], [33.5, 49.6, 2], [39.7, 89.2, 6], [41.7, 105.6, 2], [45.1, 59.3, 6], [70.8, 27.8, 2], [425.2, 601.8, 2], [714.5, 1013.4, 8]], "BEB_cross_section_Å²": {"15 eV": 0.11, "20 eV": 1.09, "30 eV": 4.09, "50 eV": 7.36, "70 eV": 8.84, "100 eV": 9.56, "200 eV": 8.79, "500 eV": 5.8, "1000 eV": 3.69}, "its_peak": {"eV": 114, "Å²": 9.6}, "BEB_rate_coefficient_for_Maxwellian_electrons_m³_per_s": {"kT = 2 eV": {"value": 2.3e-17, "with_the_methods'_highest_and_lowest_ionisation_energies": [2.2e-17, 3.3e-17]}, "kT = 3 eV": {"value": 3.8e-16, "with_the_methods'_highest_and_lowest_ionisation_energies": [3.7e-16, 4.6e-16]}, "kT = 5 eV": {"value": 4.6e-15, "with_the_methods'_highest_and_lowest_ionisation_energies": [4.5e-15, 5e-15]}, "kT = 10 eV": {"value": 3.8e-14, "with_the_methods'_highest_and_lowest_ionisation_energies": [3.8e-14, 4e-14]}}, "on_G₀W₀'s_levels": {"G₀W₀_levels_[binding_eV,kinetic_eV,electrons,make-up]": [[13.3, 61.2, 2, "59% N 2p, 32% F 2p"], [14.1, 85.6, 4, "99% F 2p"], [14.5, 84.5, 8, "97% F 2p"], [15.3, 75.2, 6, "82% F 2p"], [15.7, 76.0, 6, "81% F 2p"], [18.7, 37.3, 4, "65% N 2p, 30% H 1s"], [29.7, 50.4, 2, "60% N 2s, 35% H 1s"], [34.7, 102.5, 6, "78% F 2s"], [35.8, 106.9, 2, "89% F 2s"], [39.9, 47.1, 6, "82% Zr 4p"], [62.1, 27.8, 2, "98% Zr 4s", "DFT's"], [393.8, 601.4, 2, "100% N 1s", "DFT's"], [672.9, 1012.9, 8, "100% F 1s", "DFT's"]], "BEB_cross_section_Å²": {"15 eV": 0.186, "20 eV": 2.14, "30 eV": 5.62, "50 eV": 9.34, "70 eV": 10.9, "100 eV": 11.6, "200 eV": 10.4, "500 eV": 6.75, "1000 eV": 4.26}, "its_peak": {"eV": 106, "Å²": 11.6}, "BEB_rate_coefficient_for_Maxwellian_electrons_m³_per_s": {"kT = 2 eV": 4.7e-17, "kT = 3 eV": 7.2e-16, "kT = 5 eV": 7.4e-15, "kT = 10 eV": 5.4e-14}, "agreement": "Its first level, at 13.25 eV, is 2% above ωB97M-V's vertical ionisation energy. Its peak is 20% above that on Hartree–Fock's levels, and its rate at kT = 3 eV is 86% above theirs."}, "in_ωB97M-V": {"dipole_moment_D": 5.38, "mean_polarisability_Å³": 7.11}, "atoms_in_ωB97X-D3(BJ)_Å": "Zr 0.000 0.000 0.000; F 1.529 -0.265 -1.136; F -1.677 0.362 -0.870; F -0.301 -1.795 0.597; F 0.314 0.877 1.683; N 0.386 2.294 -0.767; H 0.478 2.928 0.020; H -0.385 2.617 -1.343; H 1.236 2.350 -1.318", "run_times": ["ωB97X-D3(BJ) relaxations of a neutral species, with its vibrations, and its single points in four functionals and with spin–orbit coupling, and its ions at that structure, its Hartree–Fock orbitals and its dipole in small fields, in PySCF (9 atoms): 350 s on 8 vCPUs (AMD EPYC).", "ωB97X-D3(BJ) single points of a neutral and its cation, with the neutral's Hartree–Fock orbitals and G0W0 levels, in PySCF (9 atoms): 77 s on 4 vCPUs (Intel Xeon)."]}